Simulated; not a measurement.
{"fragment": "H", "formula": "H", "covered_by": "O*, 10 in the cell, or 9.7 a nm²", "face": "Ir(111)", "about": "Part of a network of reactions for the thermal atomic layer deposition of Ir on itself. The slab was cut from the crystal at rev-vdW-DF2's lattice (a = 3.859 Å), and is 11.1 Å thick, with its lowest 67% of atoms held. In rev-vdW-DF2's tests of this slab with Cl, CO and an adatom, a finer k-mesh than the energies' moved an energy of adsorption by up to 0.02 eV (1.0%), a wider cell (where the site was the same) by 0.05 eV (2.3%), and more held layers by 0.06 eV (2.9%), where the percentages are of those energies' mean size.", "method": "Plane-wave PAW DFT in our DFT code. rev-vdW-DF2 made the structures and vibrations, from starts that learned potentials proposed, and r²SCAN+rVV10, optB88-vdW and RPBE are single points on those structures. optB88-vdW is close kin to rev-vdW-DF2, so their agreement shows little. RPBE has no dispersion, so it binds large fragments too weakly, to the slab and to each other. A star marks what is adsorbed. Energies are electronic, with no zero-point energy unless they say so. PET-MAD ran with D3 dispersion. The slab is Ir96, with its lowest 64 atoms held, in a cell of 1.03 nm² by 25 Å, with a dipole correction. Its k-mesh is 2×2 shifted for structures and 3×3 shifted for energies, which are extrapolated from a Gaussian smearing of 0.2 eV. Each energy had a search for lower electronic states. rev-vdW-DF2's also tested for a magnet, and the other methods have spin only where it found one. In a bond or a structure the slab's atoms are marked (s) and the layer's (l), and z is from the slab's highest atom under the layer alone. Atoms count as bonded within 1.22 times the sum of their covalent radii plus 0.1 Å, and hollows of different stacking aren't told apart. Wavenumbers are with the slab held still, so by the reduced mass the stretch of a bond to one of its atoms is too low, by up to about half where that atom is much the lighter. The layer is held still too, so the stretch of a heavy atom's bond to one of its light atoms can be several times too low. The layer's copies are spectators, and whatever the equation names is added to them. Every structure has that same count, which stay whole on the slab but are arranged anew, and its energy is taken against the layer alone, as its own search arranged it, which needn't be the lowest way. What is added can squeeze the spectators into the rest of a small cell, which can cost more than on a wide face at this coverage. Only a metal atom that is added, bare or in a complex, may bond to spectators, and not if one of its ligands is their like. Any other bond to one counts as another species, and so as another step. Whether such a layer would form, or last at a process's temperature, isn't tested here.", "the_layer_alone_in_rev-vdW-DF2": {"copies_by_their_bonds": {"O to 3 Ir": 10}}, "known_errors": ["Against 9 binding energies of H, O and small molecules on Ru, Rh and Ir, derived from measurements, the mean absolute error was 0.33 eV (29% of the mean size) in rev-vdW-DF2, 0.49 (43%) in r²SCAN+rVV10, 0.33 (29%) in optB88-vdW and 0.29 (25%) in RPBE. In rev-vdW-DF2, all of them were too strong. RPBE's error is mostly that of NH₃ and two alkanes, which it binds too weakly or not at all. In rev-vdW-DF2, 7 differences between them of over 0.2 eV (0.61 on average) were 25% off, and 100% had the right sign. So rev-vdW-DF2 missed our pass mark (0.2 eV and 25%, with differences under 50% off and 85% right in sign). Trends between faces are barely tested. No measured case had a halogen, a precursor or a large ligand, or was on Mo or a compound.", "That check is of clean faces. Among spectators only two values were checked, water's binding among O on Ru and CO's barrier to burning among O on Rh (with 0.44 of a layer, against the measured 0.5), and the mean absolute error was 0.18 eV (20% of the mean size) in rev-vdW-DF2, 0.33 (37%) in r²SCAN+rVV10, 0.18 (21%) in optB88-vdW and 0.27 (30%) in RPBE. These are too few for a pass.", "A lower arrangement may exist. A fragment that is no step's reactant has seldom had such a start.", "Of 161 random states and tops on covered faces, a search twice as long from another seed found one lower by over 0.1 eV for 29 (18%), by 1.12 eV at most, and only a higher one for 25. It found one for 1 of the 2 that had none.", "In 14 random cases with no spin in the narrower cells, VASP's r²SCAN+rVV10 gave the saddles' heights over their two ends within 0.008 eV of this program's on average (1.0% of their mean size), and 0.04 eV at worst."], "search": "The learned potential PET-MAD relaxed 56 starts, and then 32 changes to the lowest. Another learned potential relaxed the lowest again. DFT relaxed 4 of the proposed structures.", "reaction": "0.5 H2(g) → H*", "its_energy_eV": {"covered": {"rev-vdW-DF2": -0.05, "r²SCAN+rVV10": -0.18, "optB88-vdW": 0.01, "RPBE": 0.13, "range": "0.31 eV, of values near zero (0.19 eV without RPBE)", "signs": "differ, but only by RPBE's"}, "clean": {"rev-vdW-DF2": -0.5, "r²SCAN+rVV10": -0.62, "optB88-vdW": -0.47, "RPBE": -0.37}}, "rise_from_the_clean_face_eV": {"rev-vdW-DF2": 0.45, "r²SCAN+rVV10": 0.44, "optB88-vdW": 0.48, "RPBE": 0.5, "range": "0.06 eV, 13% of their mean size (0.04 eV without RPBE)", "signs": "agree"}, "in_rev-vdW-DF2": {"bonded": "H to 1 Ir", "bonded_on_the_clean_face": "H to 1 Ir", "bonds_to_the_slab_Å": {"H1–Ir(s)": [1.6]}, "bader_charge_e": -0.04, "work_function_eV": {"the_layer_alone": 6.36, "with_it": 6.37}, "wavenumbers_cm-1": "518 528 2121", "to_the_nearest_spectators_Å": ["H1–O(l) 3.04", "H1–O(l) 3.05", "H1–O(l) 3.12"], "structure_Å": "H1 0.00 0.00 1.51; Ir(s) 0.03 -0.01 -0.09; O(l) -2.60 1.56 1.23; O(l) -0.04 -3.04 1.26; O(l) 2.71 1.53 1.24"}, "run_times": ["a search for a fragment's layers with the learned potential PET-MAD (114 atoms): 1,346 s on 16 vCPUs (AMD EPYC).", "anneals by molecular dynamics, and relaxations with a learned potential, and not DFT (106 atoms): 139 s on one shared H100.", "relaxations with a learned potential, and not DFT, 2 runs (106 to 107 atoms): 1 to 2 s each on one shared H100.", "rev-vdW-DF2 relaxation of a slab in our DFT code, 9 runs (106 to 107 atoms): 68 to 205 s each on 16 vCPUs (AMD EPYC, Intel Xeon).", "rev-vdW-DF2 single point on a slab in our DFT code, with a search for lower electronic states, 4 runs (106 to 107 atoms): 42 to 432 s each on 16 vCPUs (AMD EPYC).", "a search for a fragment's poses with the learned potential PET-MAD (97 atoms): 74 s on 16 vCPUs (Intel Xeon).", "a search for a fragment's poses among spectators with the learned potential PET-MAD (107 atoms): 162 s on 16 vCPUs (AMD EPYC).", "r²SCAN+rVV10 single point on a slab in our DFT code, with a search for lower electronic states, 2 runs (106 to 107 atoms): 212 to 213 s each on 16 vCPUs (AMD EPYC).", "optB88-vdW single point on a slab in our DFT code, with a search for lower electronic states, 2 runs (106 to 107 atoms): 56 to 90 s each on 16 vCPUs (AMD EPYC, Intel Xeon).", "RPBE single point on a slab in our DFT code, with a search for lower electronic states, 2 runs (106 to 107 atoms): 49 to 52 s each on 16 vCPUs (AMD EPYC).", "rev-vdW-DF2 force constants of an adsorbate by finite differences in our DFT code (107 atoms): 189 s on 16 vCPUs (AMD EPYC)."]}